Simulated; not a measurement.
{"material": "amorphous SiO₂/largely crystalline HfO₂ with an oxide layer of 50% Sc and 50% Te", "family": "dipole layers between amorphous silica and largely crystalline hafnia", "design": {"dopant": "Sc", "codopant": "Te", "share": 50}, "added_cations_1e14_per_cm2": {"Sc": 3.63, "Te": 3.63}, "method": "Learned potentials made this structure. NEP89 quenched the two films, and PET-MAD relaxed them, and then, with every mass set to 25 u, melted the middle of the stack at 5000 K, held it at 3200 K for 4.5 ps, cooled it to 1400 K in 9 ps and then to 100 K, and relaxed it. r²SCAN at 500 eV (PAW, Γ point, dipole correction) then relaxed it for up to 12 steps, towards 0.12 eV/Å. Atoms tagged 0 stayed where the potentials put them, and those tagged 2 moved as one body. The undoped stacks' and crystalline oxides' values were calculated beforehand in the DFT code, with the same PAW files. A threshold shift is the vacuum step of a blank, which is the same stack with a layer of HfO₂, less this stack's.", "check_against_measurements": "This method missed its check: for six elements, differences between mean shifts were 0.32 V off, where 0.25 was allowed and predicting no change gives 0.44. That supports a large change's direction, and not its size. The other quantities are unchecked. Measured with Sc alone, in other stacks: −0.05 V for a whole film of its oxide, with fixed charge taken out (Adachi et al., ECS Transactions 11(4), 157, 2007). No measured shift was compared for Te.", "limits": "There is no silicon channel, gate metal or fixed charge, and the layer was put at the interface by hand. The potentials have no explicit long-range electrostatics. PET-MAD's energies favour large dipoles more than r²SCAN's do, so it probably exaggerates differences between layers. The slab's free faces can set its gap. The melt's height is fixed by an assumed volume for each oxide, which the added thickness mostly repeats.", "note": "This is one small glass. Its step scatters from glass to glass by 0.6 to 1.2 V, depending on the layer, so only the mean of many is a prediction. A state's shares are as the DFT code divides it among the atoms, and another division would give other shares.", "zero_of_the_shifts": "The blank only adds HfO₂ to HfO₂, which should shift nothing, yet its vacuum step lies 0.26 ± 0.05 V from that of the stack with no layer, for an unknown cause. So the zero of these shifts is unsure by about that much, and those from the blank were mostly more negative than the measured ones.", "threshold_shift_of_all_cells_V": {"mean": -0.511, "standard_error": 0.065, "cells": 126, "mean_from_the_stack_with_no_layer": -0.248}, "r2SCAN": {"vacuum_step_hafnia_less_silica_eV": -0.718, "slab_gap_eV": 2.992, "highest_filled_state_shares": {"O": 0.94, "Si": 0.0, "Hf": 0.06, "Sc": 0.0, "Te": 0.0}, "lowest_empty_state_shares": {"O": 0.45, "Si": 0.03, "Hf": 0.03, "Sc": 0.02, "Te": 0.47}, "threshold_shift_V": -1.107, "largest_force_left_eV_per_angstrom": 0.118, "dopants": {"Sc": {"effective_coordination_number": 4.98, "oxygen_bond_angstrom": 2.086, "share_of_its_oxygens_on_Si": 0.18, "share_of_its_oxygens_on_Hf": 0.76}, "Te": {"effective_coordination_number": 3.31, "oxygen_bond_angstrom": 1.935, "share_of_its_oxygens_on_Si": 0.5, "share_of_its_oxygens_on_Hf": 0.36}}, "Si_O_Si_bridges": 42, "oxygens_on_one_Si": 12, "O_O_bonds": 0}, "structure_from_the_learned_potentials": {"cell_angstrom": [10.5, 10.5, 29.0], "elements": "O Si O O O O O O Si Si O O O Si O O O Si O O Si O O O Si Si O Si Si Si Si O O O O O O Si Si O Si O Si O O O O O Si Si O O O Si O O O Si O O Si O Si O O Si Si O O O O O Hf O O O Hf O O O O O O O O O Hf O Hf O O O O O O O Hf O O O O O Hf O Hf O O O Hf O Hf Hf Hf O O O Hf O Hf Hf O O O Hf Hf O Hf O Hf O O Hf O O O Hf O Hf Hf Hf O Hf O O O O Sc O O O O Te O O O O Te Sc O Sc Sc O Te O Te O", "tags": "1100001100011111010100011011000110001000100101011100010010010101011010002121112222112222121221221112211112122222121211112112212221221111121221111111111111111111111111", "positions_angstrom": [[8.575, 4.295, 11.99], [0.848, 1.053, 9.122], [7.84, 9.416, 5.51], [8.157, 5.403, 7.299], [1.144, 0.239, 5.756], [3.814, 4.537, 5.497], [5.48, 4.984, 14.615], [6.667, 0.837, 9.591], [5.002, 1.686, 6.032], [2.759, 5.348, 6.459], [5.724, 2.92, 5.286], [1.449, 2.84, 12.754], [5.848, 7.531, 12.641], [3.076, 10.353, 10.706], [7.493, 6.419, 10.85], [8.246, 8.567, 12.116], [7.448, 3.324, 8.807], [8.864, 5.596, 11.051], [1.737, 1.59, 7.878], [2.994, 9.26, 11.917], [8.158, 5.497, 5.671], [0.932, 2.723, 5.558], [3.029, 6.828, 5.878], [9.337, 5.003, 9.63], [9.764, 8.239, 11.616], [9.995, 9.21, 8.562], [9.867, 8.624, 10.052], [2.056, 2.614, 11.284], [6.322, 9.556, 6.076], [4.019, 7.942, 6.494], [8.679, 4.283, 8.349], [6.447, 8.728, 10.217], [9.969, 6.613, 11.685], [1.177, 5.092, 6.358], [6.14, 9.698, 7.693], [0.122, 8.522, 5.513], [2.945, 3.93, 10.86], [4.744, 5.787, 8.356], [5.435, 4.437, 5.74], [9.903, 0.354, 8.611], [6.906, 7.812, 11.483], [5.652, 0.36, 5.415], [0.051, 3.935, 6.136], [4.966, 5.537, 9.915], [9.838, 3.474, 7.531], [5.162, 2.918, 9.938], [8.956, 8.503, 7.549], [1.667, 10.37, 9.898], [4.991, 7.219, 16.865], [6.227, 2.257, 8.933], [4.578, 7.365, 7.93], [5.369, 8.294, 5.662], [9.338, 4.465, 5.182], [5.461, 3.684, 13.574], [8.583, 6.984, 5.271], [2.973, 9.179, 6.403], [0.835, 2.272, 10.224], [1.333, 9.26, 6.36], [5.412, 1.902, 7.577], [3.119, 1.366, 11.329], [9.041, 8.372, 5.927], [5.249, 4.383, 12.136], [1.845, 1.586, 6.259], [6.872, 2.862, 13.664], [5.596, 4.886, 7.303], [4.536, 4.169, 10.701], [5.888, 9.924, 9.288], [3.397, 1.702, 5.849], [1.316, 2.513, 20.049], [3.217, 5.222, 8.042], [0.969, 8.95, 7.917], [6.674, 5.241, 5.042], [6.483, 7.807, 23.532], [9.524, 0.283, 18.102], [10.439, 6.068, 23.905], [1.258, 6.001, 19.743], [10.367, 0.967, 16.381], [9.18, 2.608, 20.085], [2.381, 9.564, 23.952], [5.186, 9.556, 23.902], [2.7, 4.309, 22.128], [10.48, 4.32, 21.942], [4.02, 9.685, 20.247], [6.992, 0.88, 19.102], [2.382, 6.059, 23.946], [7.956, 0.81, 22.141], [6.482, 0.807, 23.528], [7.628, 9.561, 23.958], [2.606, 2.518, 18.399], [10.487, 0.811, 21.945], [4.313, 10.099, 9.688], [10.432, 2.572, 23.896], [2.706, 0.809, 22.137], [2.88, 5.164, 14.253], [5.237, 7.801, 21.944], [7.958, 7.814, 22.148], [7.782, 6.415, 18.851], [0.612, 2.673, 15.434], [0.596, 5.901, 16.063], [5.229, 4.306, 21.936], [2.376, 2.563, 23.947], [5.889, 3.254, 17.944], [7.808, 2.881, 18.508], [7.031, 4.667, 19.646], [5.092, 4.377, 19.857], [10.488, 7.825, 21.952], [6.954, 8.066, 19.475], [7.952, 4.315, 22.135], [3.82, 6.058, 22.419], [7.623, 2.561, 23.947], [9.07, 6.064, 22.432], [1.232, 4.313, 23.525], [2.415, 3.32, 14.491], [5.235, 0.803, 21.941], [3.158, 2.971, 16.38], [5.185, 6.052, 23.897], [7.964, 9.542, 18.681], [4.177, 2.538, 20.247], [0.196, 7.811, 19.754], [10.156, 4.27, 16.46], [5.181, 2.559, 23.894], [9.065, 4.717, 18.161], [1.376, 0.906, 17.932], [1.238, 7.814, 23.535], [1.233, 0.813, 23.53], [1.566, 7.948, 18.021], [3.822, 9.56, 22.424], [7.628, 6.057, 23.956], [9.066, 2.564, 22.422], [8.884, 2.51, 16.899], [10.438, 9.572, 23.916], [3.816, 2.56, 22.418], [4.121, 6.059, 20.236], [4.269, 2.689, 13.944], [1.307, 9.593, 19.95], [0.182, 0.741, 19.78], [7.23, 9.35, 16.789], [6.478, 4.308, 23.524], [5.11, 0.756, 19.825], [9.074, 9.564, 22.436], [2.706, 7.812, 22.14], [0.081, 4.312, 19.765], [3.582, 4.363, 18.472], [9.291, 6.126, 20.325], [6.272, 6.353, 17.388], [3.82, 6.072, 16.71], [0.636, 7.821, 16.115], [2.222, 7.99, 14.382], [3.905, 0.868, 18.25], [0.953, 3.78, 17.964], [0.252, 9.064, 12.6], [1.823, 9.629, 13.575], [9.278, 9.592, 20.32], [8.87, 0.413, 15.074], [9.28, 8.069, 15.31], [9.302, 7.806, 18.258], [8.759, 3.136, 13.474], [2.92, 6.366, 18.607], [8.945, 4.456, 14.726], [4.674, 4.232, 16.659], [2.842, 9.613, 18.557], [0.901, 9.928, 15.516], [4.32, 6.616, 13.865], [5.152, 7.696, 15.278], [7.896, 9.275, 15.021], [4.256, 8.222, 17.888]]}, "structure_after_r2SCAN": {"cell_angstrom": [10.5, 10.5, 29.0], "elements": "O Si O O O O O O Si Si O O O Si O O O Si O O Si O O O Si Si O Si Si Si Si O O O O O O Si Si O Si O Si O O O O O Si Si O O O Si O O O Si O O Si O Si O O Si Si O O O O O Hf O O O Hf O O O O O O O O O Hf O Hf O O O O O O O Hf O O O O O Hf O Hf O O O Hf O Hf Hf Hf O O O Hf O Hf Hf O O O Hf Hf O Hf O Hf O O Hf O O O Hf O Hf Hf Hf O Hf O O O O Sc O O O O Te O O O O Te Sc O Sc Sc O Te O Te O", "tags": "1100001100011111010100011011000110001000100101011100010010010101011010002121112222112222121221221112211112122222121211112112212221221111121221111111111111111111111111", "positions_angstrom": [[8.548, 4.323, 11.94], [0.84, 1.07, 9.126], [7.84, 9.416, 5.51], [8.157, 5.403, 7.299], [1.144, 0.239, 5.756], [3.814, 4.537, 5.497], [5.441, 5.301, 14.52], [6.655, 0.848, 9.593], [5.002, 1.686, 6.032], [2.759, 5.348, 6.459], [5.724, 2.92, 5.286], [1.467, 2.899, 12.726], [5.804, 7.534, 12.56], [3.069, 10.402, 10.704], [7.491, 6.45, 10.796], [8.206, 8.587, 12.093], [7.448, 3.324, 8.807], [8.859, 5.626, 11.024], [1.737, 1.59, 7.878], [2.986, 9.366, 11.962], [8.158, 5.497, 5.671], [0.932, 2.723, 5.558], [3.029, 6.828, 5.878], [9.345, 5.027, 9.609], [9.736, 8.26, 11.618], [9.995, 9.21, 8.562], [9.848, 8.621, 10.044], [2.062, 2.669, 11.256], [6.322, 9.556, 6.076], [4.019, 7.942, 6.494], [8.679, 4.283, 8.349], [6.419, 8.748, 10.192], [9.948, 6.635, 11.692], [1.177, 5.092, 6.358], [6.14, 9.698, 7.693], [0.122, 8.522, 5.513], [2.962, 3.984, 10.847], [4.744, 5.787, 8.356], [5.435, 4.437, 5.74], [9.903, 0.354, 8.611], [6.9, 7.828, 11.43], [5.652, 0.36, 5.415], [0.051, 3.935, 6.136], [4.981, 5.571, 9.905], [9.838, 3.474, 7.531], [5.158, 2.942, 9.93], [8.956, 8.503, 7.549], [1.654, 10.39, 9.906], [4.965, 7.667, 16.732], [6.219, 2.27, 8.935], [4.578, 7.365, 7.93], [5.369, 8.294, 5.662], [9.338, 4.465, 5.182], [5.476, 3.912, 13.575], [8.583, 6.984, 5.271], [2.973, 9.179, 6.403], [0.838, 2.31, 10.201], [1.333, 9.26, 6.36], [5.412, 1.902, 7.577], [3.127, 1.426, 11.284], [9.041, 8.372, 5.927], [5.324, 4.465, 12.081], [1.845, 1.586, 6.259], [6.89, 3.14, 13.825], [5.596, 4.886, 7.303], [4.556, 4.206, 10.693], [5.865, 9.947, 9.278], [3.397, 1.702, 5.849], [1.302, 3.033, 19.972], [3.217, 5.222, 8.042], [0.969, 8.95, 7.917], [6.674, 5.241, 5.042], [6.478, 8.337, 23.429], [9.513, 0.766, 18.016], [10.434, 6.598, 23.803], [1.243, 6.5, 19.655], [10.362, 1.415, 16.309], [9.163, 3.118, 19.991], [2.376, 10.094, 23.85], [5.181, 10.086, 23.799], [2.694, 4.839, 22.026], [10.475, 4.85, 21.84], [4.04, 10.201, 20.139], [6.99, 1.374, 19.029], [2.376, 6.588, 23.844], [7.95, 1.34, 22.038], [6.476, 1.337, 23.426], [7.622, 10.091, 23.856], [2.599, 3.017, 18.328], [10.481, 1.341, 21.843], [4.292, 10.119, 9.674], [10.426, 3.102, 23.794], [2.7, 1.339, 22.035], [2.85, 5.386, 14.115], [5.231, 8.331, 21.841], [7.953, 8.344, 22.045], [7.79, 6.897, 18.714], [0.596, 3.106, 15.368], [0.471, 6.434, 16.072], [5.224, 4.836, 21.833], [2.37, 3.093, 23.845], [5.881, 3.741, 17.884], [7.798, 3.373, 18.423], [7.022, 5.199, 19.558], [5.081, 4.915, 19.761], [10.483, 8.355, 21.85], [6.983, 8.544, 19.347], [7.947, 4.845, 22.033], [3.814, 6.588, 22.316], [7.617, 3.09, 23.844], [9.065, 6.594, 22.329], [1.227, 4.843, 23.423], [2.431, 3.562, 14.409], [5.23, 1.333, 21.838], [3.159, 3.397, 16.32], [5.179, 6.582, 23.795], [7.948, 10.05, 18.575], [4.165, 3.067, 20.147], [0.196, 8.334, 19.679], [10.151, 4.735, 16.375], [5.175, 3.089, 23.792], [9.049, 5.19, 18.062], [1.353, 1.427, 17.85], [1.232, 8.344, 23.433], [1.227, 1.343, 23.428], [1.558, 8.45, 17.997], [3.816, 10.09, 22.322], [7.622, 6.587, 23.854], [9.06, 3.094, 22.32], [8.859, 2.98, 16.812], [10.432, 10.102, 23.814], [3.811, 3.09, 22.315], [4.086, 6.583, 20.111], [4.29, 2.91, 13.932], [1.309, 10.126, 19.872], [0.175, 1.259, 19.696], [7.173, 9.888, 16.691], [6.472, 4.838, 23.421], [5.098, 1.288, 19.729], [9.069, 10.094, 22.334], [2.701, 8.342, 22.038], [0.071, 4.827, 19.671], [3.575, 4.863, 18.363], [9.278, 6.665, 20.2], [6.223, 6.786, 17.298], [3.782, 6.532, 16.539], [0.371, 8.329, 16.231], [2.14, 8.31, 14.47], [3.889, 1.366, 18.165], [0.956, 4.292, 17.875], [0.209, 9.123, 12.57], [1.73, 9.83, 13.533], [9.268, 10.088, 20.209], [8.83, 0.879, 14.992], [9.1, 8.542, 15.199], [9.347, 8.325, 18.088], [8.767, 3.364, 13.551], [2.876, 6.84, 18.475], [8.981, 4.839, 14.608], [4.654, 4.685, 16.579], [2.854, 10.102, 18.468], [0.818, 10.331, 15.497], [4.306, 6.916, 13.805], [5.206, 8.061, 15.132], [7.785, 9.798, 14.915], [4.239, 8.704, 17.72]]}, "run_times": ["melt and quench of 2 cells with the learned potential PET-MAD, 64 runs (166 atoms): 2,055 to 4,814 s each on 4 vCPUs (AMD EPYC, Intel Xeon).", "r²SCAN relaxation, 128 runs (166 atoms): 116 to 928 s each on 16 vCPUs (AMD EPYC, Intel Xeon).", "HSE06 single point, 4 runs (166 atoms): 445 to 542 s each on 16 vCPUs (AMD EPYC)."]}